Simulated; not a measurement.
{"formula": "La2CoAgGa", "space_group": "P2_1/m", "property": "magnetic ground state among collinear orders", "method": {"name": "r²SCAN", "program": "dft", "known_error": "On metals of V to Ni other than oxides and halides in our tests, it told rightly whether a magnet has a net moment or is an antiferromagnet in 82 of 96, made strong magnets' net moments 14% too large on average, and gave moments to 13 of 22 that have no magnetic order. Its competing phases and elements may have used any of our builds. Put on one zero, their energies agreed within 0.13 meV per atom in nine of ten, but about one magnetic run in fifty ended in another state."}, "notes": ["The moments are spins alone, and a site's is that within a sphere whose radius is about 0.4 of its atom's shortest bond.", "A label such as La1 counts that element's sites, in the structure's order.", "The polarisation is averaged over about 0.1 eV.", "Moments that are too large can reverse the polarisation's sign, as they do in iron.", "r²SCAN puts the magnetic metals Cr, Fe and Co too low in energy beside many of their compounds, so one that has been made can seem unstable, most of all where that element is among its competing phases.", "In our tests r²SCAN made most magnetic metals' net moments too large, a few by over half. A weak moment can be several times too large, and even a large one may not be real."], "caution": "Some of these results are doubtful; see the notes after them.", "structure": {"cell": {"a": 7.43, "b": 4.563, "c": 7.957, "beta": 114.93}, "sites": [["La", "2e", 0.1725, 0.25, 0.3671], ["La", "2e", 0.2723, 0.25, 0.9238], ["Co", "2e", 0.9425, 0.25, 0.9602], ["Ag", "2e", 0.6277, 0.25, 0.3402], ["Ga", "2e", 0.5963, 0.25, 0.7388]], "relaxed_in": "r²SCAN", "starting_structure": "a calculated one from the Alexandria database"}, "values": {"magnetic_order": "ferromagnetic", "kind_of_order_is_decided_in_this_method": true, "net_moment_μB_per_formula_unit": 0.79, "magnetisation_T": 0.076, "site_moments_μB": {"La1": -0.08, "La2": -0.07, "Co": 1.35}, "spin_polarisation_at_fermi_level_percent": 2, "list_of_orders": [{"order": "parallel spins", "energy_meV_per_magnetic_atom": 0}, {"order": "spins opposed in none of the Co–Co pairs at 2.43 Å, all at 7.24 Å and none at 7.84 Å", "energy_meV_per_magnetic_atom": 6.5}, {"order": "spins opposed in none of the Co–Co pairs at 2.43 Å, none at 7.24 Å and all at 7.84 Å", "energy_meV_per_magnetic_atom": 8.3}, {"order": "spins opposed in none of the Co–Co pairs at 2.43 Å, all at 7.24 Å and all at 7.84 Å", "energy_meV_per_magnetic_atom": 9.0}, {"order": "spins opposed in all of the Co–Co pairs at 2.43 Å, all at 7.24 Å and all at 7.84 Å (0.5 μB on Co)", "energy_meV_per_magnetic_atom": 150}]}, "ground_state": {"method": "r²SCAN", "program": "dft", "energy_above_hull_meV_per_atom": 89}, "notes_on_the_results": {"notes": ["By their coarse meshes of k-points, the list's energies can be several meV off.", "This is the lowest state found from 12 collinear starts. The list's distances and energies, per Co, are from rougher runs with fewer k-points, on the structure relaxed from parallel spins. With the full k-points, and relaxed only where that promised a gain, the best other state lies 6.5 meV per Co higher. The list leaves out further states, from +69 up."]}}